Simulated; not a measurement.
{"formula": "CrSeS", "space_group": "R3m", "property": "electric field gradients and quadrupole couplings", "method": {"name": "r²SCAN+rVV10", "program": "dft", "known_error": "In our tests on 74 crystals, none a known magnet or with a U, 83 quadrupole couplings lay typically 10% from the measured ones, but small ones can be far off, and in four salts with nearly degenerate d orbitals Fe's Mössbauer splittings were mostly 1.6 to 3 times too large."}, "notes": ["The gradients are for atoms at rest. Vzz is the tensor's principal value of largest size. A coupling is the size of eQVzz/h, for the isotope's tabulated quadrupole moment Q (Stone, IAEA, INDC(NDS)-0833, 2021).", "The gradients are those of the magnetic state, whose order, uneven filling of the orbitals or slight distortion can give a site a gradient or an asymmetry that the structure's symmetry forbids. Where it makes a site's atoms differ, the largest is given. An NQR line leaves out the hyperfine field of that order, which would split it.", "The remaining notes are on the crystal's structure and ground state.", "Without a U, r²SCAN+rVV10 can turn an insulating sulfide or selenide with moments into a metal, as r²SCAN did GaV₄S₈ in our tests, though most such metals had no gap in HSE06 either.", "r²SCAN+rVV10 can give a metal moments that are too large, or that the real one lacks, and can choose the wrong order."], "caution": "Some of these results are doubtful; see the notes after them.", "structure": {"cell": {"a": 3.383, "c": 17.74}, "sites": [["Cr", "3a", 0, 0, 0], ["Se", "3a", 0, 0, 0.2433], ["S", "3a", 0, 0, 0.7374]], "relaxed_in": "r²SCAN+rVV10", "starting_structure": "a calculated one from the Alexandria database"}, "values": {"sites": {"Cr": {"Vzz_1e21_V_per_m2": -1.26, "asymmetry": 0.0, "isotope": "53Cr", "quadrupole_coupling_size_MHz": 4.58, "highest_NQR_line_MHz": 2.29}, "Se": {"Vzz_1e21_V_per_m2": -14.7, "asymmetry": 0.0}, "S": {"Vzz_1e21_V_per_m2": -2.24, "asymmetry": 0.0, "Vzz_axis": "along c", "isotope": "33S", "quadrupole_coupling_size_MHz": 3.75, "highest_NQR_line_MHz": 1.88}}}, "ground_state": {"method": "r²SCAN+rVV10", "program": "dft", "energy_above_hull_meV_per_atom": 120, "magnetic_order": "ferromagnetic"}, "notes_on_the_results": {"notes": ["By Löwdin's projections, S's p orbital along the axis of Vzz holds 1.55 electrons, and the two across it 1.48 each on average. These counts move charge from anions to cations, so they compare only between sites with like neighbours, and to about 0.03 electron. In our tests an imbalance of under 0.2 electron followed the gradient poorly.", "At Cr and Se, a coarser mesh of k-points may change the gradient by up to a quarter, or by 0.04 × 10²¹ V/m² where it is small.", "The remaining notes are on the crystal's structure and ground state.", "The crystal's relaxation began in space group Cm with 3 atoms in the primitive cell, and ended within 0.03 Å of the higher symmetry of space group R3m."]}, "run_times": {"this_property": ["r²SCAN+rVV10 single point with electric field gradients, 2 runs (3 atoms, spin-polarised): 2.1 min (6,912 k-points) and 3.9 min (17,424 k-points) on 16 vCPUs (Intel Xeon).", "r²SCAN+rVV10 single point (3 atoms, 3,840 k-points, spin-polarised): 1.9 min on 16 vCPUs (Intel Xeon).", "Together these used 2.1 vCPU-hours."]}}